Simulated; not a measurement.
{"formula": "NaFeTiS3", "space_group": "P2_1/m", "property": "refractive index and optical absorption", "method": {"name": "r²SCAN by independent particles, moved to HSE06's gap, without excitons, local fields, phonons or spin–orbit coupling", "program": "dft", "known_error": "We have no test on magnets, and in our tests on 54 other crystals with direct gaps over 1.2 eV, it missed the refractive index measured below the gap by 3% on average."}, "notes": ["HSE06 can open a false gap in a magnetic chalcogenide, pnictide or intermetallic compound of V, Cr, Fe, Co or Ni that is really a metal, or make a real gap far too wide: in one of our tests three times the measured one.", "The onsets share the error of HSE06's gap. In our tests on 44 magnetic insulators of 3d metals, HSE06 missed the measured gap, mostly an edge of absorption, by 0.7 eV on average, and was usually too wide.", "The remaining notes are on the crystal's structure and ground state.", "r²SCAN's large moments can open a gap in a chalcogenide or pnictide of Fe, Co or Ni that is really a metal, as FeSe is, though a real gap may also be over twice as wide.", "r²SCAN can choose the wrong magnetic order, or give one to a crystal that really has none.", "r²SCAN puts the magnetic metals Cr, Fe and Co too low in energy beside many of their compounds, so this crystal's energy above the hull may be too high."], "caution": "Some of these results are doubtful; see the notes after them.", "values": {"refractive_index_at_long_wavelengths": 3.03, "electronic_permittivity": 9.19, "refractive_index_at_589_nm": 3.51, "refractive_index_at_589_nm_by_polarisation": {"at 23° from a": 2.47, "along b": 3.91, "at 43° from c": 3.99}, "birefringence_at_long_wavelengths": 0.839, "birefringence_at_589_nm": 1.515, "abbe_number": null, "onset_of_direct_absorption_at_1_per_μm_eV": 1.06, "onset_above_band_gap_eV": 0.12, "onset_of_direct_absorption_at_10_per_μm_eV": 1.7, "direct_absorption_at_589_nm_per_μm": 22, "efficiency_of_an_ideal_solar_cell_0.5_μm_thick_by_direct_absorption_percent": 27.5}, "structure": {"cell": {"a": 7.625, "b": 3.559, "c": 8.915, "beta": 109.84}, "sites": [["Na", "2e", 0.224, 0.25, 0.2344], ["Fe", "2e", 0.0922, 0.25, 0.6148], ["Ti", "2e", 0.6891, 0.25, 0.159], ["S", "2e", 0.1008, 0.25, 0.8681], ["S", "2e", 0.5449, 0.25, 0.8585], ["S", "2e", 0.7731, 0.25, 0.4667]], "relaxed_in": "r²SCAN", "starting_structure": "a calculated one from the Alexandria database"}, "ground_state": {"method": "r²SCAN", "program": "dft", "energy_above_hull_meV_per_atom": 10, "magnetic_order": "antiferromagnetic"}, "notes_on_the_results": {"notes": ["Every transition is moved up by 0.78 eV, which makes the least direct gap 0.94 eV, as in HSE06. That is also its band gap.", "The transition across r²SCAN's least direct gap is forbidden or nearly so: its Kane energy 2|p|²/m is under 0.01 eV. The first transition at that point whose mean Kane energy is 1 eV or more lies 1.47 eV higher.", "Some polarisation reaches 1 per μm at 1.03 eV, and at 1.12 eV all of them do, a spread of 0.09 eV. The first polarisation lies at 42° from a and the last at 28° from a, 70° apart.", "Up to 8 eV, the mean ε₂, smoothed by 0.1 eV, has peaks of 7.8 at 2.5 eV, 7.4 at 3.0 eV, 6.2 at 5.4 eV and 6.5 at 6.1 eV.", "Light of 589 nm lies above the direct gap, so the index there is the real part of a complex one, which we haven't tested and which can change fast with the wavelength. The mean index doesn't rise from 656 nm to 486, where it is 3.77 and 2.91, so it has no Abbe number.", "Sunlight (AM1.5G) offers 51.4 mA/cm² above the band gap of 0.94 eV, of which a film 500 nm thick on a mirror, with no reflection at its front, absorbs 45.8. With only the radiative loss of a perfect absorber with that gap, a film's efficiency would be 27.5%. That is as uncertain as the absorption near the edge.", "The shift exceeds the gap that it corrects, so the strength of the absorption near the edge is uncertain. Where that absorption is strong, the index is uncertain too, even at long wavelengths. In a magnet one shift for all transitions is crude, and those within an ion's own shell, which colour many such crystals, are missing."]}, "run_times": {"this_property": ["HSE06 single point with band energies, 2 runs (24 atoms, 18 k-points, spin-polarised): 46 s (bands at 8 k-points) and 2.3 min (bands at 5 k-points) on 16 vCPUs.", "PBEsol+U single point (24 atoms, 8 k-points, spin-polarised): 51 s on 4 vCPUs (Intel Xeon).", "HSE06 single point (24 atoms, 18 k-points, spin-polarised): 64 s on 16 vCPUs (Intel Xeon).", "r²SCAN single point with independent-particle optics (24 atoms, 90 k-points, 239 bands, k·p interpolation between the k-points, spin-polarised): 3.3 min on 16 vCPUs (Intel Xeon).", "r²SCAN single point with independent-particle optics (24 atoms, 90 k-points, 1 k-point for the optics, 69 empty bands, spin-polarised): 52 s on 16 vCPUs (AMD EPYC).", "Together these used 2.3 vCPU-hours."]}}